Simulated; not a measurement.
{"formula": "Na2LiVS4", "space_group": "Pmn2_1", "property": "effective masses", "method": {"name": "r²SCAN without spin–orbit coupling or phonons, as the bare bands' conductivity masses, averaged over each edge's carriers at 300 K", "program": "The DFT code and BoltzTraP2 26.3.1", "known_error": "In our tests against HSE06 with spin–orbit coupling, r²SCAN's mean masses were 8% off for the electrons of 12 semiconductors and 13% off for the holes of nine, which were mostly too light."}, "notes": ["A carrier's mass is the harmonic mean over directions.", "The distance to the next band is the least at one k-point, among the states within 0.1 eV of the edge.", "The remaining notes are on the crystal's structure and ground state.", "The gap in r²SCAN is typically 20 to 30% too narrow, by our tests."], "values": {"electron_mass_mₑ": 2.8, "electron_masses_by_direction_mₑ": {"along b": 2.0, "along a": 3.2, "along c": 3.6}, "electron_density_of_states_mass_mₑ": 2.6, "effective_density_of_conduction_states_at_300_K_per_cm3": 1.1e+20, "conduction_bottom_at": "Γ", "distance_to_the_next_conduction_band_eV": 0.13, "hole_mass_mₑ": 1.8, "hole_masses_by_direction_mₑ": {"along a": 1.3, "along b": 2.1, "along c": 2.8}, "hole_density_of_states_mass_mₑ": 1.9, "effective_density_of_valence_states_at_300_K_per_cm3": 6.5e+19, "valence_top_at": "Γ", "distance_to_the_next_valence_band_eV": 0.15}, "structure": {"cell": {"a": 7.885, "b": 6.577, "c": 6.96}, "sites": [["Na", "4b", 0.2489, 0.2024, 0], ["Li", "2a", 0, 0.7702, 0.0693], ["V", "2a", 0, 0.2098, 0.5732], ["S", "2a", 0, 0.0794, 0.2876], ["S", "2a", 0, 0.9575, 0.7691], ["S", "4b", 0.2227, 0.3878, 0.6231]], "relaxed_in": "r²SCAN", "starting_structure": "a calculated one from the Alexandria database"}, "ground_state": {"method": "r²SCAN", "program": "dft", "energy_above_hull_meV_per_atom": 33, "magnetic_order": "none"}, "run_times": {"this_property": ["r²SCAN single point with band energies, 5 runs (16 atoms, 36 k-points): from 5 s (bands at 36 k-points) to 39 s (bands at 320 k-points) on 16 vCPUs, summing to 88 s.", "r²SCAN single point with band energies (16 atoms, 36 k-points, bands at 9 k-points): 26 s on 4 vCPUs (Intel Xeon).", "BoltzTraP2, band interpolation and Boltzmann transport (16 atoms, 7 bands, 323 irreducible k-points): 8 s on 4 vCPUs (AMD EPYC).", "Together these used 26 vCPU-minutes."]}}